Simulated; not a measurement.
{"formula": "Cs3Pb2US6", "space_group": "C2/m", "property": "magnetic ground state among collinear orders", "method": {"name": "r²SCAN+rVV10", "program": "dft", "known_error": "On compounds of Ce, Yb and the actinides in our tests, it told rightly whether a magnet has a net moment or is an antiferromagnet in 29 of 41, and gave moments to 30 of 43 that have no magnetic order. Its competing phases and elements may have used any of our builds. Put on one zero, their energies agreed within 0.13 meV per atom in nine of ten, but about one magnetic run in fifty ended in another state."}, "notes": ["The moments are spins alone, and a site's is that within a sphere whose radius is about 0.4 of its atom's shortest bond.", "A label such as S1 counts that element's sites, in the structure's order.", "The values with spin–orbit coupling rest on a further run, with no atom moved and the spins started along c. All the others leave it out. A small change in an actinide's spin doesn't show that the coupling matters little.", "A partly filled 5f shell has several states in r²SCAN, and a calculation can end in one that is up to 0.1 eV per atom above the lowest, with another gap and another ranking of the magnetic orders.", "The moments on uranium are the spins alone, without the orbital moment, which opposes the spin and is usually as large or larger. The real moments on uranium, and their order, may be quite different, or they may vanish.", "r²SCAN puts the filled 5f levels of uranium too high and the empty ones too low, so the real gap may be much wider than r²SCAN's.", "With spin–orbit coupling a gap in r²SCAN+rVV10 is usually too narrow, so it needn't be nearer the real one than the gap without."], "caution": "Some of these results are doubtful; see the notes after them.", "structure": {"cell": {"a": 7.366, "b": 12.687, "c": 8.241, "beta": 106.97}, "sites": [["Cs", "2a", 0, 0, 0], ["Cs", "4g", 0, 0.3207, 0], ["Pb", "4h", 0, 0.1653, 0.5], ["U", "2d", 0, 0.5, 0.5], ["S", "4i", 0.2665, 0, 0.6925], ["S", "8j", 0.2112, 0.35, 0.6857]], "relaxed_in": "r²SCAN+rVV10", "starting_structure": "a calculated one from the Alexandria database"}, "values": {"magnetic_order": "ferromagnetic", "kind_of_order_is_decided_in_this_method": false, "net_moment_μB_per_formula_unit": 1.0, "magnetisation_T": 0.032, "site_moments_μB": {"U": 1.21, "S1": -0.05, "S2": -0.05}, "with_spin_orbit": {"sizes_of_spin_moments_μB": {"U": 1.1}, "net_spin_moment_μB_per_formula_unit": 0.93}, "without_it_on_the_same_k_points": {"sizes_of_spin_moments_μB": {"U": 1.21}, "net_spin_moment_μB_per_formula_unit": 1.0}, "list_of_orders": [{"order": "spins opposed in half of the U–U pairs at 7.33 Å and none at 8.24 Å", "energy_meV_per_magnetic_atom": -0.3}, {"order": "spins opposed in all of the U–U pairs at 7.33 Å and all at 8.24 Å", "energy_meV_per_magnetic_atom": -0.2}, {"order": "spins opposed in half of the U–U pairs at 7.33 Å and all at 8.24 Å", "energy_meV_per_magnetic_atom": -0.2}, {"order": "spins opposed in all of the U–U pairs at 7.33 Å and none at 8.24 Å", "energy_meV_per_magnetic_atom": -0.2}, {"order": "parallel spins", "energy_meV_per_magnetic_atom": 0}]}, "ground_state": {"method": "r²SCAN+rVV10", "program": "dft", "energy_above_hull_meV_per_atom": 0}, "notes_on_the_results": {"notes": ["By their coarse meshes of k-points, the list's energies can be several meV off.", "The magnetic order is undecided, since the lowest states are too close to rank with confidence. One of them has opposed spins and no net moment, and the values are for another. The spins lie 7.3 Å or more apart and hardly couple, so they would be paramagnetic at all but the lowest temperatures.", "No state is clearly lower than this one, of those found from seven collinear starts. The list's distances and energies, per U, are from rougher runs with fewer k-points, on the structure relaxed from parallel spins. With the full k-points, and relaxed only where that promised a gain, the best other state lies 0.3 meV per U lower. That is so slight that parallel spins are shown by convention. The gap depends on the order: in r²SCAN+rVV10 and on the same k-points, another state, with opposed spins and no net moment, has a gap that is 0.09 eV wider. The list leaves out further states, from −0.2 up."]}}